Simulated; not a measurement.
{"formula": "CaTcCl6", "space_group": "C2/m", "property": "relaxed structure and formation energy", "method": {"name": "r²SCAN+rVV10", "program": "dft", "known_error": "On crystals of molecules or chains in our tests, it missed measured formation enthalpies by 0.07 eV per atom and volumes by 3% on average. Its competing phases and elements may have used any of our builds. Put on one zero, their energies agreed within 0.13 meV per atom in nine of ten, but about one magnetic run in fifty ended in another state."}, "notes": ["The hull is built from a list of measured and predicted phases of these elements, in the same method. Most of those were relaxed by a learned potential and then loosely by DFT, which in a few left the potential's cell as it was.", "In our tests the cohesive energies of 22 transition metals missed by 0.4 eV per atom on average, and a compound carries its elements' errors in proportion.", "The density takes Tc's mass number as 98.", "A label such as Cl1 counts that element's sites, in the structure's order.", "The formation energy is relative to fcc Ca, hcp Tc and Cl₂ molecules.", "Our list of phases has no other structure of this formula, so none was compared.", "Technetium has no stable isotope, so this crystal is radioactive.", "Its gap is called direct or indirect in the zone of the magnetic cell, which is twice as large as the crystal's primitive cell and folds its bands.", "Without a U, the gap in r²SCAN+rVV10 of a compound with moments on an open d shell can be several times too narrow.", "r²SCAN+rVV10 can choose the wrong magnetic order, or give one to a crystal that really has none."], "values": {"formation_energy_eV_per_atom": -1.65, "energy_above_hull_meV_per_atom": 53, "cohesive_energy_eV_per_atom": 3.74, "band_gap_eV": 1.98, "gap_is_direct": false, "least_direct_gap_eV": 2.0, "density_g_per_cm3": 2.46, "volume_Å3_per_atom": 29.58, "magnetic_order": "antiferromagnetic", "kind_of_order_is_decided_in_this_method": true, "net_moment_μB_per_formula_unit": 0.0, "dimensions_of_bonding": 1, "is_polar": false, "nearest_neighbours_Å": {"Tc–Cl": 2.36, "Ca–Cl": 2.75}, "neighbours": {"Ca": "6 Cl (4 at 2.75 and 2 at 2.76 Å)", "Tc": "6 Cl (2 at 2.36 and 4 at 2.37 Å) [TcCl₆ octahedron]", "Cl1": "1 Tc at 2.36 Å and 1 Ca at 2.76 Å", "Cl2": "1 Tc at 2.37 Å and 1 Ca at 2.75 Å"}, "shortest_distances_of_other_pairs_Å": {"Ca–Tc": 3.39}, "lowest_mixture_of_other_formulas": [{"formula": "TcCl4", "space_group": "Pbca", "share_of_atoms": 0.625, "formation_energy_eV_per_atom": -1.039, "structure_is_from": "the Materials Project"}, {"formula": "CaCl2", "space_group": "Pbca", "share_of_atoms": 0.375, "formation_energy_eV_per_atom": -2.808, "structure_is_by_analogy": true}], "energy_above_that_mixture_meV_per_atom": 53}, "structure": {"cell": {"a": 7.801, "b": 9.757, "c": 6.778, "beta": 113.49}, "sites": [["Ca", "2a", 0, 0, 0], ["Tc", "2c", 0, 0, 0.5], ["Cl", "4i", 0.266, 0, 0.4169], ["Cl", "8j", 0.1326, 0.1695, 0.7678]], "relaxed_in": "r²SCAN+rVV10", "before_relaxation": {"source": "a calculated one from the Alexandria database", "space_group": "C2/m", "cell": {"a": 8.46, "b": 10.874, "c": 6.791, "beta": 112.66}, "sites": [["Ca", "2a", 0, 0, 0], ["Tc", "2c", 0, 0, 0.5], ["Cl", "4i", 0.2463, 0, 0.4117], ["Cl", "8j", 0.1228, 0.1533, 0.7664]]}}, "notes_on_the_results": {"notes": ["DFT reaches this structure both by itself and after a learned potential has taken the relaxation's first steps. No distortion of lower symmetry was looked for, except any that an order of spins or orbitals brings, so the crystal may be unstable against one.", "Through its 6 Cl, Ca shares faces with 2 Tc. Through its 6 Cl, Tc shares faces with 2 Ca.", "The strongest bonds, judged by their lengths, form chains, and the shortest contact between those is Cl–Cl at 3.34 Å.", "The CaCl₂ in the mixture lies 10 meV per atom below a measured form, which is in space group Pnnm (COD 1011280)."]}, "run_times": {"relaxation_and_ground_state": ["The learned potential PET-MAD, first guess at the structure, which DFT may not use (8 atoms): 10 s on 4 vCPUs (Intel Xeon).", "r²SCAN+rVV10 single point, 9 runs: from 7 s (8 atoms, 42 k-points, spin-polarised, light settings) to 19 s (16 atoms, 21 k-points, spin-polarised, light settings) on 4 vCPUs, summing to 99 s.", "r²SCAN+rVV10 single point, 9 runs (spin-polarised, light settings): from 5 s (16 atoms, 24 k-points) to 11 s (16 atoms, 48 k-points) on 16 vCPUs, summing to 60 s.", "r²SCAN+rVV10 relaxation, 6 runs (spin-polarised): from 6 s (8 atoms, 3×3×3 k-mesh, 5 steps) to 35 s (16 atoms, 96 k-points, 4 steps) on 16 vCPUs, summing to 74 s.", "r²SCAN+rVV10 single point with band energies, 3 runs (16 atoms, 96 k-points, spin-polarised): from 15 s (bands at 11 k-points) to 29 s (bands at 28 k-points) on 16 vCPUs, summing to 71 s.", "Together these used 62 vCPU-minutes."]}}